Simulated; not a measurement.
{"material": "Pd₃Sn with Pt on 2 of 15 Pd sites and Bi on 2 of 5 Sn sites", "family": "alloyed compounds of solder joints and wire bonds", "design": {"compound": "Pd3Sn", "pad_additive": "Pt", "pad_percent": 10, "solder_additive": "Bi", "solder_percent": 40}, "formula": "Pd13Pt2Sn3Bi2", "started_from": "a measured structure of the plain compound (Shelton et al., The Canadian Mineralogist 19, 599, 1981; Crystallography Open Database 9004160)", "space_group_of_that_start": "Pm-3m", "method": "r²SCAN, at 0 K, with the cell and atoms relaxed and without spin–orbit coupling", "check_against_measurements": {"summary": "For plain compounds the change of volume passed its check against diffraction, where differences between two missed by 1.6 percentage points (root mean square, 106 crystals), or 2.1 for those of Fe and Co (19). So did an additive's effect on it in alloys without Fe or Co, missing by 0.8 in 10 series. The heat was compared with calorimetry on 52 crystals, and on 11 additions, whose effects it missed by 3.7 kJ for each mole of atoms, against a bar of 2.5, and the energy above rivals is unchecked.", "properties": {"change of volume": {"bar": "missed, with an error in an additive's effect of 1.01 percentage points in alloys with Fe or Co, the only ones that missed, against a bar of 1 and 1.7 for predicting no change", "least_change_taken_as_resolved": "2.2 percentage points"}, "heat of reaction": {"bar": "missed, with an error in a change of 11 kJ for each mole of atoms, against a bar of 8 and 27 for predicting no change", "least_change_taken_as_resolved": "11.1 kJ/mol of atoms"}}}, "warnings": "The compound is in the lowest of the ordered structures that were tried, which isn't always the one that is known, and it may form only when hot or under pressure. Most measured compounds of Cu, Ni, Fe and Co give out more heat than is calculated, so a positive heat needn't mean that one doesn't form. The rivals are the elements and a list of binary compounds, calculated in the same way, with no solid solutions or ternary compounds. Phonons aren't tested.", "volume_change_on_forming_from_the_solid_elements_percent": -13.26, "heat_of_formation_kJ_per_mole_of_atoms": -38.97, "energy_above_its_rivals_kJ_per_mole_of_atoms": 0.64, "rivals_lowest_mixture_by_shares_of_the_atoms": {"Pt": 0.08, "Pd3Sn": 0.6, "Pd5Bi2": 0.28, "PtBi": 0.04}, "largest_move_of_an_atom_on_relaxing_angstrom": 0.07, "largest_strain_of_the_cells_shape_percent": 0.3, "passes_the_test_of_stability": true, "test_of_stability": "On relaxing, no atom moves by over 0.6 Å and the cell's shape strains by at most 12%. The crystal also lies at most 5 kJ for each mole of atoms above its rivals, or, if the compound without additives already lies above its own rivals, at most 5 kJ more than that.", "volume_cubic_angstrom_per_atom": 16.524, "density_g_per_cm3": 12.802, "structure_before_relaxing": {"cell_angstrom": [[8.5924, -2.8641, 0.0], [8.5924, 2.8641, 0.0], [-1.9094, 0.0, 6.7508]], "symbols": ["Pd", "Pd", "Pd", "Bi", "Pd", "Pd", "Pd", "Sn", "Pd", "Pd", "Pt", "Sn", "Pd", "Pd", "Pd", "Bi", "Pd", "Pd", "Pt", "Sn"], "fractional_positions": [[0.9, 0.4, 0.1], [0.8, 0.3, 0.7], [0.5, 0.5, 0.0], [0.0, 0.0, 0.0], [0.1, 0.6, 0.9], [0.0, 0.5, 0.5], [0.7, 0.7, 0.8], [0.2, 0.2, 0.8], [0.3, 0.8, 0.7], [0.2, 0.7, 0.3], [0.9, 0.9, 0.6], [0.4, 0.4, 0.6], [0.5, -0.0, 0.5], [0.4, 0.9, 0.1], [0.1, 0.1, 0.4], [0.6, 0.6, 0.4], [0.7, 0.2, 0.3], [0.6, 0.1, 0.9], [0.3, 0.3, 0.2], [0.8, 0.8, 0.2]]}, "structure_after_relaxing": {"cell_angstrom": [[8.5972, -2.8566, -0.0153], [8.5972, 2.8566, -0.0153], [-1.9225, 0.0, 6.7316]], "symbols": ["Pd", "Pd", "Pd", "Bi", "Pd", "Pd", "Pd", "Sn", "Pd", "Pd", "Pt", "Sn", "Pd", "Pd", "Pd", "Bi", "Pd", "Pd", "Pt", "Sn"], "fractional_positions": [[0.90438, 0.40307, 0.09647], [0.8001, 0.29884, 0.7], [0.49908, 0.49908, -0.00357], [-0.00026, -0.00026, 0.00389], [0.10006, 0.59505, 0.89883], [0.00563, 0.49855, 0.5008], [0.70022, 0.70022, 0.79981], [0.20005, 0.20005, 0.79852], [0.29884, 0.8001, 0.7], [0.19735, 0.69683, 0.30395], [0.89786, 0.89786, 0.59722], [0.39997, 0.39997, 0.60215], [0.49855, 0.00563, 0.5008], [0.40307, 0.90438, 0.09647], [0.10208, 0.10208, 0.40696], [0.60075, 0.60075, 0.39693], [0.69683, 0.19735, 0.30395], [0.59505, 0.10006, 0.89883], [0.30033, 0.30033, 0.19859], [0.80006, 0.80006, 0.19939]]}, "additives_sites": "One ordered arrangement, the lowest that the learned potential PET-MAD found on relaxing candidates. It also gave the starting volume.", "run_times": ["search of arrangements with the learned potential PET-MAD (20 atoms): 64 s on 16 vCPUs (Intel Xeon).", "r²SCAN relaxation of the cell, 2 runs (20 atoms): 148 to 1,028 s each on 16 vCPUs (AMD EPYC, Intel Xeon).", "r²SCAN bands in the DFT code (20 atoms): 201 s on 16 vCPUs (Intel Xeon)."]}